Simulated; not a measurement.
{"formula": "Rb2HoTmS4", "space_group": "P2/m", "property": "band gap", "method": {"name": "HSE06, without phonons or spin–orbit coupling", "program": "our DFT code", "known_error": "In our tests on six semiconductors with 4f electrons in the core, HSE06's gap was narrower than the measured one, mostly an edge of absorption, by 0.35 eV on average and by up to 0.6."}, "notes": ["Real 4f levels can lie within the gap, and absorb light below it.", "Coordinates of k are in the reciprocal axes of the conventional cell.", "The remaining notes are on the crystal's structure and ground state.", "Ho and Tm are calculated as trivalent, with their 4f electrons held in the core, so those moments and levels are left out. Their PAW files are pslibrary's, regenerated with an added f projector that was set by agreement with VASP.", "Tm's empty 4f level may really lie below the conduction band, and narrow the gap."], "values": {"band_gap_eV": 3.22, "gap_type": "direct", "valence_top_at": "Γ", "conduction_bottom_at": "Γ", "least_direct_gap_eV": 3.22}, "structure": {"cell": {"a": 6.923, "b": 3.997, "c": 7.945, "beta": 106.88}, "sites": [["Rb", "1a", 0, 0, 0], ["Rb", "1e", 0.5, 0.5, 0], ["Ho", "1f", 0, 0.5, 0.5], ["Tm", "1g", 0.5, 0, 0.5], ["S", "2m", 0.2329, 0, 0.6925], ["S", "2n", 0.2714, 0.5, 0.3084]], "relaxed_in": "r²SCAN+rVV10", "starting_structure": "a calculated one from the Alexandria database"}, "ground_state": {"method": "r²SCAN+rVV10", "program": "our DFT code", "energy_above_hull_meV_per_atom": 0, "band_gap_eV": 2.62, "magnetic_order_without_4f_moments": "none"}, "notes_on_the_results": {"notes": ["The conduction bands are as low at the zone-boundary point k = (0.5, 0.5, −0.5), to within 0.01 eV."]}, "run_times": {"this_property": ["Our DFT code, HSE06 single point with band energies (8 atoms, 50 k-points, bands at 3 k-points): 50 s on 16 vCPUs (Intel Xeon)."]}}